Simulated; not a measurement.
{"formula": "Pd7Pt3", "space_group": "C2/m", "property": "electric field gradients and quadrupole couplings", "method": {"name": "r²SCAN", "program": "dft", "known_error": "In our tests on 74 crystals, none a known magnet or with a U, 83 quadrupole couplings lay typically 10% from the measured ones, but small ones can be far off, and in four salts with nearly degenerate d orbitals Fe's Mössbauer splittings were mostly 1.6 to 3 times too large."}, "notes": ["Spin–orbit coupling is left out, which can move the gradients at and beside Pt. In our tests it moved some heavy elements' by next to nothing, and Bi's in Bi₂Se₃ by over half.", "The gradients are those of the magnetic state, whose order, uneven filling of the orbitals or slight distortion can give a site a gradient or an asymmetry that the structure's symmetry forbids.", "The remaining notes are on the crystal's structure and ground state.", "The magnetic orders were compared without spin–orbit coupling, which is strong on Pt, and can change which is lowest."], "caution": "Some of these results are doubtful; see the notes after them.", "values": {"sites": null}, "structure": {"cell": {"a": 14.141, "b": 3.906, "c": 5.552, "beta": 101.36}, "sites": [["Pd", "2a", 0, 0, 0], ["Pd", "4i", 0.1997, 0, 0.5994], ["Pd", "4i", 0.3995, 0, 0.7009], ["Pd", "4i", 0.4004, 0, 0.2014], ["Pt", "2c", 0, 0, 0.5], ["Pt", "4i", 0.1999, 0, 0.0982]], "relaxed_in": "r²SCAN", "starting_structure": "a calculated one from the Alexandria database"}, "ground_state": {"method": "r²SCAN", "program": "dft", "energy_above_hull_meV_per_atom": 7, "magnetic_order": "ferromagnetic"}, "notes_on_the_results": {"notes": ["The gradients are for atoms at rest. Vzz is the tensor's principal value of largest size, in 10²¹ V/m², and η its asymmetry. A site's number counts its element's sites in the structure's order. None is given as a value, since a gradient at Pt didn't settle.", "The gradient at Pt1 didn't settle, since its Vzz of about −0.46 changes by 0.14 on a coarser mesh of k-points.", "At Pt2, Vzz = +0.59 along b and η = 0.58. A coarser mesh of k-points changes it by 23%.", "By Löwdin's projections, Pt2's d orbitals hold 8.95 electrons, and dxy + dx²−y² − (dxz + dyz)/2 − dz² is +0.02, with z along the axis of Vzz. These counts move charge from anions to cations, so they compare only between sites with like neighbours, and to about 0.03 electron. A positive imbalance makes Vzz more positive, but uneven p orbitals, which aren't counted, often outweigh it.", "Vzz at other sites: Pd1 −1.02, Pd2 +0.77, Pd3 −1.25, Pd4 −1.31.", "At another element's site that isn't called unsure, a coarser mesh of k-points may change the gradient by up to a quarter, or by 0.04 × 10²¹ V/m² where it is small.", "The remaining notes are on the crystal's structure and ground state.", "DFT often gives a metal weak moments that the real one lacks, so this one's may not be real.", "Spin–orbit coupling takes the ground state's largest spin moment from 0.41 to 0.21 μB."]}, "run_times": {"this_property": ["r²SCAN single point with electric field gradients (10 atoms, 2,880 k-points, spin-polarised, 800 eV cutoff): 6.8 min on 32 vCPUs (Intel Xeon).", "r²SCAN single point with electric field gradients (10 atoms, 1,440 k-points, spin-polarised, 800 eV cutoff): 3.0 min on 16 vCPUs (AMD EPYC).", "r²SCAN single point (10 atoms, 648 k-points, spin-polarised): 52 s on 16 vCPUs (AMD EPYC).", "Together these used 4.7 vCPU-hours."]}}